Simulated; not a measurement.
{"series": "A free film of a compound in the phase tetragonal (P4₂/nmc) with (110) faces, 6 layers of cations thick, at its crystal's own lattice, with 2 × (H2O taken up) on each face of the cell", "what_changes": "the compound", "about": "These values are gathered from the members' own records, and the series may have further members that aren't given here. A pair of members is compared in the methods that have both. The methods disagree on it if two put it in opposite orders, each by more than any stated margin, and it's otherwise too close to tell if one is within that margin. Signs are counted likewise. A percentage is null where the mean size is within the margin. Agreement between methods doesn't show that they're right.", "quantities": [{"quantity": "the mean surface energy of its two faces, against free H2O at 0 K, in J/m²", "methods_and_checks": ["Single points, in VASP unless another code is named, on r²SCAN+rVV10 structures that the learned potential PET-MAD searched, at 0 K with static nuclei. One-shot HSE06 is HSE06's energy and levels on r²SCAN+rVV10's orbitals, without self-consistency. r²SCAN+rVV10's adsorption energies of water, with no vibrations, against 10 heats measured on oxides' powders: 39% off on average (our mark is 25%), and 10 are too large in size; the changes between them are 59% off (mark 50%), and 26 of 33 go the right way. This missed our marks. r²SCAN+rVV10's adsorption energies of water and ammonia, with no vibrations, against 6 from thermal desorption off single faces of TiO2 and MgO: 24% off on average (our mark is 25%), and 5 are too large in size; the changes between them are 40% off (mark 50%), and 6 of 6 go the right way. This met our marks. r²SCAN+rVV10's surface energies with water, against 7 measured on powders: 62% off on average (our mark is 25%), and 0 are too large in size; the changes between them are 92% off (mark 50%), and 13 of 17 go the right way. This missed our marks. A search with twice the effort, from another seed, found a lower form, by over 0.02 J/m², in 3 of 34 films with an ending or moved ions that keep their phase. The largest gain was 0.09 J/m², or 8% of their mean surface energy. The records give the forms so found, but a film with no such start may have missed as much."], "members": [{"member": "HfO2", "note": "A film that we count as having left this phase is 0.10 J/m² lower in r²SCAN+rVV10. Any faces with which it leaves its phase are passed over, so its faces needn't be those that it has at other thicknesses.", "r²SCAN+rVV10": -0.247, "r²SCAN": -0.283, "PBEsol": -0.329, "LDA": -0.677, "one-shot HSE06": -0.136, "HSE06": -0.139}, {"member": "ZrO2", "note": "The bare film that its change counts from is only metastable, 0.54 J/m² over one that has left the phase, in r²SCAN+rVV10.", "r²SCAN+rVV10": -0.226, "r²SCAN": -0.256, "PBEsol": -0.292, "LDA": -0.628, "one-shot HSE06": -0.111, "HSE06": -0.117}, {"member": "Hf0.5Zr0.5O2", "note": "A film that we count as having left this phase is 0.02 J/m² lower in r²SCAN+rVV10. The bare film that its change counts from is only metastable, 0.64 J/m² over one that has left the phase, in r²SCAN+rVV10.", "r²SCAN+rVV10": -0.238, "r²SCAN": -0.271, "PBEsol": -0.312, "LDA": -0.655, "one-shot HSE06": -0.125, "HSE06": -0.13}], "agreement": {"margin": 0.02, "all methods": {"on_each_member's_sign": {"agree": 3, "disagree": 0}, "on_each_pair's_order": {"agree": 1, "disagree": 0, "too_close_to_tell": 2}}, "r²SCAN against r²SCAN+rVV10": {"on_each_member's_sign": {"agree": 3, "disagree": 0}, "on_each_pair's_order": {"agree": 1, "disagree": 0, "too_close_to_tell": 2}, "mean_difference": -0.033, "mean_absolute_difference_as_percent_of_the_mean_size": 13.9, "mean_absolute_difference_in_changes_between_members_as_percent_of_their_mean_size": null}, "PBEsol against r²SCAN+rVV10": {"on_each_member's_sign": {"agree": 3, "disagree": 0}, "on_each_pair's_order": {"agree": 1, "disagree": 0, "too_close_to_tell": 2}, "mean_difference": -0.074, "mean_absolute_difference_as_percent_of_the_mean_size": 31.2, "mean_absolute_difference_in_changes_between_members_as_percent_of_their_mean_size": null}, "LDA against r²SCAN+rVV10": {"on_each_member's_sign": {"agree": 3, "disagree": 0}, "on_each_pair's_order": {"agree": 1, "disagree": 0, "too_close_to_tell": 2}, "mean_difference": -0.416, "mean_absolute_difference_as_percent_of_the_mean_size": 175.7, "mean_absolute_difference_in_changes_between_members_as_percent_of_their_mean_size": null}, "one-shot HSE06 against r²SCAN+rVV10": {"on_each_member's_sign": {"agree": 3, "disagree": 0}, "on_each_pair's_order": {"agree": 1, "disagree": 0, "too_close_to_tell": 2}, "mean_difference": 0.113, "mean_absolute_difference_as_percent_of_the_mean_size": 47.7, "mean_absolute_difference_in_changes_between_members_as_percent_of_their_mean_size": null}, "HSE06 against r²SCAN+rVV10": {"on_each_member's_sign": {"agree": 3, "disagree": 0}, "on_each_pair's_order": {"agree": 1, "disagree": 0, "too_close_to_tell": 2}, "mean_difference": 0.108, "mean_absolute_difference_as_percent_of_the_mean_size": 45.7, "mean_absolute_difference_in_changes_between_members_as_percent_of_their_mean_size": null}}}, {"quantity": "the film's energy over the compound's usual crystal, against free H2O at 0 K, in meV per cation", "methods_and_checks": ["Single points, in VASP unless another code is named, on r²SCAN+rVV10 structures that the learned potential PET-MAD searched, at 0 K with static nuclei. One-shot HSE06 is HSE06's energy and levels on r²SCAN+rVV10's orbitals, without self-consistency. r²SCAN+rVV10's adsorption energies of water, with no vibrations, against 10 heats measured on oxides' powders: 39% off on average (our mark is 25%), and 10 are too large in size; the changes between them are 59% off (mark 50%), and 26 of 33 go the right way. This missed our marks. r²SCAN+rVV10's adsorption energies of water and ammonia, with no vibrations, against 6 from thermal desorption off single faces of TiO2 and MgO: 24% off on average (our mark is 25%), and 5 are too large in size; the changes between them are 40% off (mark 50%), and 6 of 6 go the right way. This met our marks. r²SCAN+rVV10's surface energies with water, against 7 measured on powders: 62% off on average (our mark is 25%), and 0 are too large in size; the changes between them are 92% off (mark 50%), and 13 of 17 go the right way. This missed our marks. A search with twice the effort, from another seed, found a lower form, by over 0.02 J/m², in 3 of 34 films with an ending or moved ions that keep their phase. The largest gain was 0.09 J/m², or 8% of their mean surface energy. The records give the forms so found, but a film with no such start may have missed as much."], "members": [{"member": "HfO2", "note": "A film that we count as having left this phase is 0.10 J/m² lower in r²SCAN+rVV10. Any faces with which it leaves its phase are passed over, so its faces needn't be those that it has at other thicknesses.", "r²SCAN+rVV10": 61.0, "r²SCAN": 70.9, "PBEsol": 45.9, "LDA": -68.5, "one-shot HSE06": 118.8, "HSE06": 117.1}, {"member": "ZrO2", "note": "The bare film that its change counts from is only metastable, 0.54 J/m² over one that has left the phase, in r²SCAN+rVV10.", "r²SCAN+rVV10": -1.2, "r²SCAN": 9.4, "PBEsol": -1.8, "LDA": -118.2, "one-shot HSE06": 66.0, "HSE06": 63.1}, {"member": "Hf0.5Zr0.5O2", "note": "A film that we count as having left this phase is 0.02 J/m² lower in r²SCAN+rVV10. The bare film that its change counts from is only metastable, 0.64 J/m² over one that has left the phase, in r²SCAN+rVV10.", "r²SCAN+rVV10": 29.9, "r²SCAN": 40.1, "PBEsol": 21.5, "LDA": -94.0, "one-shot HSE06": 91.8, "HSE06": 89.4}], "agreement": {"margin": 3.0, "all methods": {"on_each_member's_sign": {"agree": 0, "disagree": 3}, "on_each_pair's_order": {"agree": 3, "disagree": 0}}, "r²SCAN against r²SCAN+rVV10": {"on_each_member's_sign": {"agree": 2, "disagree": 0, "too_close_to_tell": 1}, "on_each_pair's_order": {"agree": 3, "disagree": 0}, "mean_difference": 10.2, "mean_absolute_difference_as_percent_of_the_mean_size": 33.3, "mean_absolute_difference_in_changes_between_members_as_percent_of_their_mean_size": 1.1}, "PBEsol against r²SCAN+rVV10": {"on_each_member's_sign": {"agree": 2, "disagree": 0, "too_close_to_tell": 1}, "on_each_pair's_order": {"agree": 3, "disagree": 0}, "mean_difference": -8.03, "mean_absolute_difference_as_percent_of_the_mean_size": 26.2, "mean_absolute_difference_in_changes_between_members_as_percent_of_their_mean_size": 23.3}, "LDA against r²SCAN+rVV10": {"on_each_member's_sign": {"agree": 0, "disagree": 2, "too_close_to_tell": 1}, "on_each_pair's_order": {"agree": 3, "disagree": 0}, "mean_difference": -123.0, "mean_absolute_difference_as_percent_of_the_mean_size": 402.2, "mean_absolute_difference_in_changes_between_members_as_percent_of_their_mean_size": 20.1}, "one-shot HSE06 against r²SCAN+rVV10": {"on_each_member's_sign": {"agree": 2, "disagree": 0, "too_close_to_tell": 1}, "on_each_pair's_order": {"agree": 3, "disagree": 0}, "mean_difference": 62.3, "mean_absolute_difference_as_percent_of_the_mean_size": 202.9, "mean_absolute_difference_in_changes_between_members_as_percent_of_their_mean_size": 15.1}, "HSE06 against r²SCAN+rVV10": {"on_each_member's_sign": {"agree": 2, "disagree": 0, "too_close_to_tell": 1}, "on_each_pair's_order": {"agree": 3, "disagree": 0}, "mean_difference": 60.0, "mean_absolute_difference_as_percent_of_the_mean_size": 195.3, "mean_absolute_difference_in_changes_between_members_as_percent_of_their_mean_size": 13.2}}}, {"quantity": "the film's gap, in eV", "methods_and_checks": ["Single points, in VASP unless another code is named, on r²SCAN+rVV10 structures that the learned potential PET-MAD searched, at 0 K with static nuclei. One-shot HSE06 is HSE06's energy and levels on r²SCAN+rVV10's orbitals, without self-consistency. The crystals' ionisation energies in HSE06, one-shot or self-consistent, against 9 from photoemission on oxides and GaN: 7% off on average (our mark is 10%), and 3 are too large in size; the changes between them are 71% off (mark 50%), and 24 of 27 go the right way. This missed our marks. A search with twice the effort, from another seed, found a lower form, by over 0.02 J/m², in 3 of 34 films with an ending or moved ions that keep their phase. The largest gain was 0.09 J/m², or 8% of their mean surface energy. The records give the forms so found, but a film with no such start may have missed as much. With hydrogen on the faces, the levels depend on which of several nearly tied arrangements is lowest. In 33 of our first 94 watered films with several forms, those within 0.1 eV of each other differed by over 0.5 eV in the vacuum's step, and by up to 1.9 eV, or 30% of an ionisation energy. One-shot gaps are wider than self-consistent ones by 10% in TiO2, 32% in CeO2, and within 5% of them in our other compounds that had both."], "members": [{"member": "HfO2", "note": "A film that we count as having left this phase is 0.10 J/m² lower in r²SCAN+rVV10. Any faces with which it leaves its phase are passed over, so its faces needn't be those that it has at other thicknesses.", "r²SCAN+rVV10": 5.18, "one-shot HSE06": 6.03, "HSE06": 5.92}, {"member": "ZrO2", "note": "The bare film that its change counts from is only metastable, 0.54 J/m² over one that has left the phase, in r²SCAN+rVV10.", "r²SCAN+rVV10": 4.65, "one-shot HSE06": 5.9, "HSE06": 5.78}, {"member": "Hf0.5Zr0.5O2", "note": "A film that we count as having left this phase is 0.02 J/m² lower in r²SCAN+rVV10. The bare film that its change counts from is only metastable, 0.64 J/m² over one that has left the phase, in r²SCAN+rVV10.", "r²SCAN+rVV10": 4.85, "one-shot HSE06": 6.12, "HSE06": 5.93}], "agreement": {"margin": 0.05, "all methods": {"on_each_member's_sign": {"agree": 3, "disagree": 0}, "on_each_pair's_order": {"agree": 2, "disagree": 1}}, "one-shot HSE06 against r²SCAN+rVV10": {"on_each_member's_sign": {"agree": 3, "disagree": 0}, "on_each_pair's_order": {"agree": 2, "disagree": 1}, "mean_difference": 1.12, "mean_absolute_difference_as_percent_of_the_mean_size": 23.0, "mean_absolute_difference_in_changes_between_members_as_percent_of_their_mean_size": 79.2}, "HSE06 against r²SCAN+rVV10": {"on_each_member's_sign": {"agree": 3, "disagree": 0}, "on_each_pair's_order": {"agree": 2, "disagree": 0, "too_close_to_tell": 1}, "mean_difference": 0.983, "mean_absolute_difference_as_percent_of_the_mean_size": 20.1, "mean_absolute_difference_in_changes_between_members_as_percent_of_their_mean_size": 73.6}}}, {"quantity": "the crystal's ionisation energy through the film's faces, as their mean, in eV", "methods_and_checks": ["Single points, in VASP unless another code is named, on r²SCAN+rVV10 structures that the learned potential PET-MAD searched, at 0 K with static nuclei. One-shot HSE06 is HSE06's energy and levels on r²SCAN+rVV10's orbitals, without self-consistency. The crystals' ionisation energies in HSE06, one-shot or self-consistent, against 9 from photoemission on oxides and GaN: 7% off on average (our mark is 10%), and 3 are too large in size; the changes between them are 71% off (mark 50%), and 24 of 27 go the right way. This missed our marks. A search with twice the effort, from another seed, found a lower form, by over 0.02 J/m², in 3 of 34 films with an ending or moved ions that keep their phase. The largest gain was 0.09 J/m², or 8% of their mean surface energy. The records give the forms so found, but a film with no such start may have missed as much. With hydrogen on the faces, the levels depend on which of several nearly tied arrangements is lowest. In 33 of our first 94 watered films with several forms, those within 0.1 eV of each other differed by over 0.5 eV in the vacuum's step, and by up to 1.9 eV, or 30% of an ionisation energy. One-shot gaps are wider than self-consistent ones by 10% in TiO2, 32% in CeO2, and within 5% of them in our other compounds that had both."], "members": [{"member": "HfO2", "note": "A film that we count as having left this phase is 0.10 J/m² lower in r²SCAN+rVV10. Any faces with which it leaves its phase are passed over, so its faces needn't be those that it has at other thicknesses.", "r²SCAN+rVV10": 5.95, "one-shot HSE06": 6.66, "HSE06": 6.65}, {"member": "ZrO2", "note": "The bare film that its change counts from is only metastable, 0.54 J/m² over one that has left the phase, in r²SCAN+rVV10.", "r²SCAN+rVV10": 6.09, "one-shot HSE06": 6.81, "HSE06": 6.81}, {"member": "Hf0.5Zr0.5O2", "note": "A film that we count as having left this phase is 0.02 J/m² lower in r²SCAN+rVV10. The bare film that its change counts from is only metastable, 0.64 J/m² over one that has left the phase, in r²SCAN+rVV10.", "r²SCAN+rVV10": 6.05, "one-shot HSE06": 6.75, "HSE06": 6.74}], "agreement": {"margin": 0.05, "all methods": {"on_each_member's_sign": {"agree": 3, "disagree": 0}, "on_each_pair's_order": {"agree": 2, "disagree": 0, "too_close_to_tell": 1}}, "one-shot HSE06 against r²SCAN+rVV10": {"on_each_member's_sign": {"agree": 3, "disagree": 0}, "on_each_pair's_order": {"agree": 2, "disagree": 0, "too_close_to_tell": 1}, "mean_difference": 0.71, "mean_absolute_difference_as_percent_of_the_mean_size": 11.8, "mean_absolute_difference_in_changes_between_members_as_percent_of_their_mean_size": 14.3}, "HSE06 against r²SCAN+rVV10": {"on_each_member's_sign": {"agree": 3, "disagree": 0}, "on_each_pair's_order": {"agree": 2, "disagree": 0, "too_close_to_tell": 1}, "mean_difference": 0.703, "mean_absolute_difference_as_percent_of_the_mean_size": 11.7, "mean_absolute_difference_in_changes_between_members_as_percent_of_their_mean_size": 21.4}}}, {"quantity": "the energy of the change from the bare film, against free H2O at 0 K, in eV for each (H2O taken up)", "methods_and_checks": ["Single points, in VASP unless another code is named, on r²SCAN+rVV10 structures that the learned potential PET-MAD searched, at 0 K with static nuclei. One-shot HSE06 is HSE06's energy and levels on r²SCAN+rVV10's orbitals, without self-consistency. r²SCAN+rVV10's adsorption energies of water, with no vibrations, against 10 heats measured on oxides' powders: 39% off on average (our mark is 25%), and 10 are too large in size; the changes between them are 59% off (mark 50%), and 26 of 33 go the right way. This missed our marks. r²SCAN+rVV10's adsorption energies of water and ammonia, with no vibrations, against 6 from thermal desorption off single faces of TiO2 and MgO: 24% off on average (our mark is 25%), and 5 are too large in size; the changes between them are 40% off (mark 50%), and 6 of 6 go the right way. This met our marks. r²SCAN+rVV10's surface energies with water, against 7 measured on powders: 62% off on average (our mark is 25%), and 0 are too large in size; the changes between them are 92% off (mark 50%), and 13 of 17 go the right way. This missed our marks. A search with twice the effort, from another seed, found a lower form, by over 0.02 J/m², in 3 of 34 films with an ending or moved ions that keep their phase. The largest gain was 0.09 J/m², or 8% of their mean surface energy. The records give the forms so found, but a film with no such start may have missed as much."], "members": [{"member": "HfO2", "note": "A film that we count as having left this phase is 0.10 J/m² lower in r²SCAN+rVV10. Any faces with which it leaves its phase are passed over, so its faces needn't be those that it has at other thicknesses.", "r²SCAN+rVV10": -2.055, "r²SCAN": -1.853, "PBEsol": -1.828, "LDA": -2.378, "one-shot HSE06": -1.624, "HSE06": -1.624}, {"member": "ZrO2", "note": "The bare film that its change counts from is only metastable, 0.54 J/m² over one that has left the phase, in r²SCAN+rVV10.", "r²SCAN+rVV10": -1.951, "r²SCAN": -1.758, "PBEsol": -1.748, "LDA": -2.295, "one-shot HSE06": -1.566, "HSE06": -1.57}, {"member": "Hf0.5Zr0.5O2", "note": "A film that we count as having left this phase is 0.02 J/m² lower in r²SCAN+rVV10. The bare film that its change counts from is only metastable, 0.64 J/m² over one that has left the phase, in r²SCAN+rVV10.", "r²SCAN+rVV10": -1.99, "r²SCAN": -1.793, "PBEsol": -1.78, "LDA": -2.327, "one-shot HSE06": -1.586, "HSE06": -1.588}], "agreement": {"margin": 0.03, "all methods": {"on_each_member's_sign": {"agree": 3, "disagree": 0}, "on_each_pair's_order": {"agree": 2, "disagree": 0, "too_close_to_tell": 1}}, "r²SCAN against r²SCAN+rVV10": {"on_each_member's_sign": {"agree": 3, "disagree": 0}, "on_each_pair's_order": {"agree": 3, "disagree": 0}, "mean_difference": 0.197, "mean_absolute_difference_as_percent_of_the_mean_size": 9.9, "mean_absolute_difference_in_changes_between_members_as_percent_of_their_mean_size": 8.7}, "PBEsol against r²SCAN+rVV10": {"on_each_member's_sign": {"agree": 3, "disagree": 0}, "on_each_pair's_order": {"agree": 3, "disagree": 0}, "mean_difference": 0.213, "mean_absolute_difference_as_percent_of_the_mean_size": 10.7, "mean_absolute_difference_in_changes_between_members_as_percent_of_their_mean_size": 23.1}, "LDA against r²SCAN+rVV10": {"on_each_member's_sign": {"agree": 3, "disagree": 0}, "on_each_pair's_order": {"agree": 3, "disagree": 0}, "mean_difference": -0.335, "mean_absolute_difference_as_percent_of_the_mean_size": 16.7, "mean_absolute_difference_in_changes_between_members_as_percent_of_their_mean_size": 20.2}, "one-shot HSE06 against r²SCAN+rVV10": {"on_each_member's_sign": {"agree": 3, "disagree": 0}, "on_each_pair's_order": {"agree": 2, "disagree": 0, "too_close_to_tell": 1}, "mean_difference": 0.407, "mean_absolute_difference_as_percent_of_the_mean_size": 20.3, "mean_absolute_difference_in_changes_between_members_as_percent_of_their_mean_size": 44.2}, "HSE06 against r²SCAN+rVV10": {"on_each_member's_sign": {"agree": 3, "disagree": 0}, "on_each_pair's_order": {"agree": 2, "disagree": 0, "too_close_to_tell": 1}, "mean_difference": 0.405, "mean_absolute_difference_as_percent_of_the_mean_size": 20.2, "mean_absolute_difference_in_changes_between_members_as_percent_of_their_mean_size": 48.1}}}, {"quantity": "the mean surface stress, in N/m", "methods_and_checks": ["Single points, in VASP unless another code is named, on r²SCAN+rVV10 structures that the learned potential PET-MAD searched, at 0 K with static nuclei. One-shot HSE06 is HSE06's energy and levels on r²SCAN+rVV10's orbitals, without self-consistency. It hasn't been checked against measurements. A search with twice the effort, from another seed, found a lower form, by over 0.02 J/m², in 3 of 34 films with an ending or moved ions that keep their phase. The largest gain was 0.09 J/m², or 8% of their mean surface energy. The records give the forms so found, but a film with no such start may have missed as much."], "members": [{"member": "HfO2", "note": "A film that we count as having left this phase is 0.10 J/m² lower in r²SCAN+rVV10. Any faces with which it leaves its phase are passed over, so its faces needn't be those that it has at other thicknesses.", "r²SCAN+rVV10": -0.42}, {"member": "ZrO2", "note": "The bare film that its change counts from is only metastable, 0.54 J/m² over one that has left the phase, in r²SCAN+rVV10.", "r²SCAN+rVV10": -0.25}, {"member": "Hf0.5Zr0.5O2", "note": "A film that we count as having left this phase is 0.02 J/m² lower in r²SCAN+rVV10. The bare film that its change counts from is only metastable, 0.64 J/m² over one that has left the phase, in r²SCAN+rVV10.", "r²SCAN+rVV10": -0.33}]}]}